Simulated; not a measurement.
{"material": "amorphous Sr₀.₈Ti₀.₂O₁.₂ on GaN", "family": "amorphous insulators on GaN and silicon carbide", "design": {"channel": "GaN", "host": "Sr", "guest": "Ti", "share": 0.2, "nitrogen": 0}, "what": "one periodic stack of amorphous Sr₀.₈Ti₀.₂O₁.₂ and GaN(0001), with two interfaces", "formula": "Ga120Sr40Ti10H18N120O69", "method": "Quenched from the melt with the learned potential PET-MAD, and partly relaxed in r²SCAN with the channel's inner planes held. The barriers use this stack's line-up, HSE06 edges for the channel, and dielectric-dependent PBE0 edges for the vibrating glass. The channel is two mirrored halves, whose backs are capped with hydrogen and face each other across a gap.", "check_against_measurements": {"summary": "Barriers for holes were compared with 18 photoemission values from three groups, mostly of simple oxides on GaN. A change of insulator within one group's values was 0.63 eV off, against 1.03 eV for predicting no change, but among the metal oxides alone it was hardly better than predicting no change. Barriers for electrons failed the same check (1.6 eV off, no better than no change), and oxynitrides, the interface's own dipole and the other properties are unchecked.", "properties": {"barrier for holes": {"bar": "missed, with an error in a change of 0.63 eV, where 0.5 was allowed and predicting no change gives 1.03", "least_change_taken_as_resolved": "0.65 eV"}}, "failed": {"barrier for electrons": "an error in a change of 1.63 eV, against a bar of 0.50 and 1.60 for predicting no change"}}, "known_limit": "Against 12 measured cases on GaN and SiC, ten of this method's conduction edges were within about 0.8 eV, as often high as low. MgO's was about 3 eV too low, and that of an oxide of Al and Ti 1.5 eV too high. So a change in the barrier for electrons between insulators was no better than predicting none.", "caveats": ["By our own rule, a cell is partly crystallised if its cations' strongest Bragg peak is over half a perfect crystal's. Glassy ones have 0.15 to 0.4 of it, and some lie between.", "The hybrid's gaps of these glasses can miss those of real films by about 2 eV either way. Silica's is 9.9 eV against a measured 8.9 (Afanas'ev and Stesmans, 2000), and MgO's barriers on GaN are 2.3 eV for holes and 0.1 for electrons, against a measured 1.2 and 2.8 (Supardan and colleagues, 2019)."], "quench_ps": 13.8, "partly_crystallised": false, "strongest_bragg_peak_of_the_cations": 0.322, "barriers_ev": {"electrons": 2.123, "holes": -0.245}, "r2scan_gap_at_one_k_point_ev": 0.273, "largest_force_left_ev_angstrom": 0.2, "structure_from_learned_potential": {"lattice_angstrom": [[9.567, 5.524, 0.0], [-9.567, 5.524, 0.0], [0.0, 0.0, 51.969]], "sites_fractional": [["Ga", 0.0069, 0.5112, 0.5426], ["Ga", 0.1754, 0.8365, 0.5417], ["Ga", 0.0024, 0.9989, 0.5425], ["Ga", 0.1628, 0.3323, 0.5432], ["Ga", 0.3411, 0.6675, 0.5417], ["Ga", 0.3339, 0.1718, 0.5395], ["Ga", 0.4987, 0.5046, 0.5397], ["Ga", 0.6702, 0.8437, 0.5394], ["Ga", 0.4969, 0.0047, 0.5396], ["Ga", 0.6726, 0.3366, 0.5386], ["Ga", 0.8352, 0.6691, 0.5313], ["Ga", 0.8384, 0.1731, 0.5384], ["N", 0.1754, 0.6703, 0.5283], ["N", 0.3343, 0.0062, 0.5273], ["N", 0.1648, 0.1667, 0.5285], ["N", 0.3314, 0.4965, 0.528], ["N", 0.5022, 0.8389, 0.5276], ["N", 0.5052, 0.3406, 0.5278], ["N", 0.6671, 0.6729, 0.5281], ["N", 0.8388, 0.004, 0.5277], ["N", 0.6676, 0.1689, 0.5271], ["N", 0.8373, 0.5027, 0.5267], ["N", 0.0052, 0.8344, 0.5274], ["N", 0.0024, 0.3423, 0.5284], ["Ga", 0.1679, 0.6669, 0.4909], ["Ga", 0.3333, 0.0007, 0.49], ["Ga", 0.1661, 0.1673, 0.4908], ["Ga", 0.3315, 0.4989, 0.4905], ["Ga", 0.4991, 0.8336, 0.4901], ["Ga", 0.5002, 0.3339, 0.49], ["Ga", 0.6641, 0.6672, 0.489], ["Ga", 0.8349, 0.0007, 0.4901], ["Ga", 0.6664, 0.1661, 0.4896], ["Ga", 0.8347, 0.4979, 0.4889], ["Ga", 0.0043, 0.837, 0.4894], ["Ga", 0.0016, 0.3355, 0.4907], ["N", 0.0, 0.5, 0.4776], ["N", 0.1667, 0.8333, 0.4776], ["N", 0.0, 0.0, 0.4776], ["N", 0.1667, 0.3333, 0.4776], ["N", 0.3333, 0.6667, 0.4776], ["N", 0.3333, 0.1667, 0.4776], ["N", 0.5, 0.5, 0.4776], ["N", 0.6667, 0.8333, 0.4776], ["N", 0.5, 0.0, 0.4776], ["N", 0.6667, 0.3333, 0.4776], ["N", 0.8333, 0.6667, 0.4776], ["N", 0.8333, 0.1667, 0.4776], ["Ga", 0.0, 0.5, 0.4399], ["Ga", 0.1667, 0.8333, 0.4399], ["Ga", 0.0, 0.0, 0.4399], ["Ga", 0.1667, 0.3333, 0.4399], ["Ga", 0.3333, 0.6667, 0.4399], ["Ga", 0.3333, 0.1667, 0.4399], ["Ga", 0.5, 0.5, 0.4399], ["Ga", 0.6667, 0.8333, 0.4399], ["Ga", 0.5, 0.0, 0.4399], ["Ga", 0.6667, 0.3333, 0.4399], ["Ga", 0.8333, 0.6667, 0.4399], ["Ga", 0.8333, 0.1667, 0.4399], ["N", 0.1667, 0.6667, 0.4276], ["N", 0.3333, 1.0, 0.4276], ["N", 0.1667, 0.1667, 0.4276], ["N", 0.3333, 0.5, 0.4276], ["N", 0.5, 0.8333, 0.4276], ["N", 0.5, 0.3333, 0.4276], ["N", 0.6667, 0.6667, 0.4276], ["N", 0.8333, 1.0, 0.4276], ["N", 0.6667, 0.1667, 0.4276], ["N", 0.8333, 0.5, 0.4276], ["N", 0.0, 0.8333, 0.4276], ["N", 1.0, 0.3333, 0.4276], ["Ga", 0.1667, 0.6667, 0.39], ["Ga", 0.3333, 1.0, 0.39], ["Ga", 0.1667, 0.1667, 0.39], ["Ga", 0.3333, 0.5, 0.39], ["Ga", 0.5, 0.8333, 0.39], ["Ga", 0.5, 0.3333, 0.39], ["Ga", 0.6667, 0.6667, 0.39], ["Ga", 0.8333, 1.0, 0.39], ["Ga", 0.6667, 0.1667, 0.39], ["Ga", 0.8333, 0.5, 0.39], ["Ga", 0.0, 0.8333, 0.39], ["Ga", 1.0, 0.3333, 0.39], ["N", 0.0, 0.5, 0.3776], ["N", 0.1667, 0.8333, 0.3776], ["N", 0.0, 0.0, 0.3776], ["N", 0.1667, 0.3333, 0.3776], ["N", 0.3333, 0.6667, 0.3776], ["N", 0.3333, 0.1667, 0.3776], ["N", 0.5, 0.5, 0.3776], ["N", 0.6667, 0.8333, 0.3776], ["N", 0.5, 0.0, 0.3776], ["N", 0.6667, 0.3333, 0.3776], ["N", 0.8333, 0.6667, 0.3776], ["N", 0.8333, 0.1667, 0.3776], ["Ga", 0.0, 0.5, 0.34], ["Ga", 0.1667, 0.8333, 0.34], ["Ga", 0.0, 0.0, 0.34], ["Ga", 0.1667, 0.3333, 0.34], ["Ga", 0.3333, 0.6667, 0.34], ["Ga", 0.3333, 0.1667, 0.34], ["Ga", 0.5, 0.5, 0.34], ["Ga", 0.6667, 0.8333, 0.34], ["Ga", 0.5, 0.0, 0.34], ["Ga", 0.6667, 0.3333, 0.34], ["Ga", 0.8333, 0.6667, 0.34], ["Ga", 0.8333, 0.1667, 0.34], ["N", 0.1667, 0.6667, 0.3277], ["N", 0.3333, 1.0, 0.3277], ["N", 0.1667, 0.1667, 0.3277], ["N", 0.3333, 0.5, 0.3277], ["N", 0.5, 0.8333, 0.3277], ["N", 0.5, 0.3333, 0.3277], ["N", 0.6667, 0.6667, 0.3277], ["N", 0.8333, 1.0, 0.3277], ["N", 0.6667, 0.1667, 0.3277], ["N", 0.8333, 0.5, 0.3277], ["N", 0.0, 0.8333, 0.3277], ["N", 1.0, 0.3333, 0.3277], ["H", 0.3333, 1.0, 0.308], ["H", 0.1667, 0.1667, 0.308], ["H", 0.3333, 0.5, 0.308], ["H", 0.5, 0.8333, 0.308], ["H", 0.6667, 0.6667, 0.308], ["H", 0.6667, 0.1667, 0.308], ["H", 0.8333, 0.5, 0.308], ["H", 0.0, 0.8333, 0.308], ["H", 1.0, 0.3333, 0.308], ["Ga", 0.9975, 0.5041, 0.9974], ["Ga", 0.1737, 0.8592, 0.0002], ["Ga", 0.0011, 0.9982, 0.0106], ["Ga", 0.1638, 0.3326, 0.9984], ["Ga", 0.3308, 0.6677, 0.0063], ["Ga", 0.3221, 0.153, 0.0007], ["Ga", 0.4975, 0.4964, 0.9962], ["Ga", 0.669, 0.8308, 0.0029], ["Ga", 0.505, 0.9999, 0.0011], ["Ga", 0.655, 0.3211, 0.9985], ["Ga", 0.8271, 0.6628, 0.9955], ["Ga", 0.8384, 0.1723, 0.0014], ["N", 0.1664, 0.6787, 0.0104], ["N", 0.3447, 0.0025, 0.0146], ["N", 0.1661, 0.1695, 0.0141], ["N", 0.3312, 0.4993, 0.0112], ["N", 0.5013, 0.8309, 0.0136], ["N", 0.4887, 0.3279, 0.0112], ["N", 0.6644, 0.6611, 0.0116], ["N", 0.8348, 0.0026, 0.0141], ["N", 0.6698, 0.1641, 0.0133], ["N", 0.8258, 0.4963, 0.0101], ["N", 0.9948, 0.8262, 0.0127], ["N", 0.0031, 0.3405, 0.012], ["Ga", 0.1644, 0.6675, 0.0499], ["Ga", 0.3352, 0.0006, 0.0512], ["Ga", 0.1701, 0.1705, 0.0515], ["Ga", 0.3341, 0.4981, 0.0498], ["Ga", 0.501, 0.8345, 0.0512], ["Ga", 0.4993, 0.3332, 0.049], ["Ga", 0.6666, 0.6641, 0.0493], ["Ga", 0.8313, 0.001, 0.0518], ["Ga", 0.667, 0.1673, 0.0503], ["Ga", 0.8316, 0.499, 0.0483], ["Ga", 0.9984, 0.828, 0.0509], ["Ga", 0.0009, 0.3349, 0.0496], ["N", 0.0, 0.5, 0.0623], ["N", 0.1667, 0.8333, 0.0623], ["N", 0.0, 0.0, 0.0623], ["N", 0.1667, 0.3333, 0.0623], ["N", 0.3333, 0.6667, 0.0623], ["N", 0.3333, 0.1667, 0.0623], ["N", 0.5, 0.5, 0.0623], ["N", 0.6667, 0.8333, 0.0623], ["N", 0.5, 0.0, 0.0623], ["N", 0.6667, 0.3333, 0.0623], ["N", 0.8333, 0.6667, 0.0623], ["N", 0.8333, 0.1667, 0.0623], ["Ga", 0.0, 0.5, 0.1], ["Ga", 0.1667, 0.8333, 0.1], ["Ga", 0.0, 0.0, 0.1], ["Ga", 0.1667, 0.3333, 0.1], ["Ga", 0.3333, 0.6667, 0.1], ["Ga", 0.3333, 0.1667, 0.1], ["Ga", 0.5, 0.5, 0.1], ["Ga", 0.6667, 0.8333, 0.1], ["Ga", 0.5, 0.0, 0.1], ["Ga", 0.6667, 0.3333, 0.1], ["Ga", 0.8333, 0.6667, 0.1], ["Ga", 0.8333, 0.1667, 0.1], ["N", 0.1667, 0.6667, 0.1123], ["N", 0.3333, 1.0, 0.1123], ["N", 0.1667, 0.1667, 0.1123], ["N", 0.3333, 0.5, 0.1123], ["N", 0.5, 0.8333, 0.1123], ["N", 0.5, 0.3333, 0.1123], ["N", 0.6667, 0.6667, 0.1123], ["N", 0.8333, 1.0, 0.1123], ["N", 0.6667, 0.1667, 0.1123], ["N", 0.8333, 0.5, 0.1123], ["N", 0.0, 0.8333, 0.1123], ["N", 1.0, 0.3333, 0.1123], ["Ga", 0.1667, 0.6667, 0.1499], ["Ga", 0.3333, 1.0, 0.1499], ["Ga", 0.1667, 0.1667, 0.1499], ["Ga", 0.3333, 0.5, 0.1499], ["Ga", 0.5, 0.8333, 0.1499], ["Ga", 0.5, 0.3333, 0.1499], ["Ga", 0.6667, 0.6667, 0.1499], ["Ga", 0.8333, 1.0, 0.1499], ["Ga", 0.6667, 0.1667, 0.1499], ["Ga", 0.8333, 0.5, 0.1499], ["Ga", 0.0, 0.8333, 0.1499], ["Ga", 1.0, 0.3333, 0.1499], ["N", 0.0, 0.5, 0.1622], ["N", 0.1667, 0.8333, 0.1622], ["N", 0.0, 0.0, 0.1622], ["N", 0.1667, 0.3333, 0.1622], ["N", 0.3333, 0.6667, 0.1622], ["N", 0.3333, 0.1667, 0.1622], ["N", 0.5, 0.5, 0.1622], ["N", 0.6667, 0.8333, 0.1622], ["N", 0.5, 0.0, 0.1622], ["N", 0.6667, 0.3333, 0.1622], ["N", 0.8333, 0.6667, 0.1622], ["N", 0.8333, 0.1667, 0.1622], ["Ga", 0.0, 0.5, 0.1999], ["Ga", 0.1667, 0.8333, 0.1999], ["Ga", 0.0, 0.0, 0.1999], ["Ga", 0.1667, 0.3333, 0.1999], ["Ga", 0.3333, 0.6667, 0.1999], ["Ga", 0.3333, 0.1667, 0.1999], ["Ga", 0.5, 0.5, 0.1999], ["Ga", 0.6667, 0.8333, 0.1999], ["Ga", 0.5, 0.0, 0.1999], ["Ga", 0.6667, 0.3333, 0.1999], ["Ga", 0.8333, 0.6667, 0.1999], ["Ga", 0.8333, 0.1667, 0.1999], ["N", 0.1667, 0.6667, 0.2122], ["N", 0.3333, 1.0, 0.2122], ["N", 0.1667, 0.1667, 0.2122], ["N", 0.3333, 0.5, 0.2122], ["N", 0.5, 0.8333, 0.2122], ["N", 0.5, 0.3333, 0.2122], ["N", 0.6667, 0.6667, 0.2122], ["N", 0.8333, 1.0, 0.2122], ["N", 0.6667, 0.1667, 0.2122], ["N", 0.8333, 0.5, 0.2122], ["N", 0.0, 0.8333, 0.2122], ["N", 1.0, 0.3333, 0.2122], ["H", 0.3333, 1.0, 0.2318], ["H", 0.1667, 0.1667, 0.2318], ["H", 0.3333, 0.5, 0.2318], ["H", 0.5, 0.8333, 0.2318], ["H", 0.6667, 0.6667, 0.2318], ["H", 0.6667, 0.1667, 0.2318], ["H", 0.8333, 0.5, 0.2318], ["H", 0.0, 0.8333, 0.2318], ["H", 1.0, 0.3333, 0.2318], ["Ti", 0.0092, 0.1657, 0.7851], ["Sr", 0.0087, 0.0539, 0.9516], ["O", 0.722, 0.5334, 0.7016], ["O", 0.166, 0.2937, 0.803], ["O", 0.6967, 0.0644, 0.6198], ["O", 0.452, 0.8714, 0.6729], ["Ti", 0.5024, 0.8831, 0.7056], ["O", 0.8359, 0.6876, 0.9605], ["O", 0.6945, 0.6495, 0.8928], ["O", 0.4804, 0.228, 0.8231], ["O", 0.3641, 0.209, 0.5747], ["O", 0.7828, 0.4528, 0.8579], ["Sr", 0.9835, 0.3398, 0.934], ["Sr", 0.023, 0.6915, 0.9346], ["Sr", 0.3903, 0.0676, 0.9397], ["O", 0.411, 0.5944, 0.9004], ["O", 0.0295, 0.547, 0.8986], ["Ti", 0.5609, 0.6918, 0.5969], ["Sr", 0.005, 0.8002, 0.7798], ["Sr", 0.2118, 0.6709, 0.6035], ["O", 0.9405, 0.9537, 0.8552], ["Sr", 0.0432, 0.9461, 0.6553], ["O", 0.2316, 0.5965, 0.8457], ["Sr", 0.8339, 0.0544, 0.8813], ["O", 0.4856, 0.9981, 0.7297], ["O", 0.7773, 0.3024, 0.9069], ["Sr", 0.9874, 0.1198, 0.605], ["Sr", 0.6871, 0.081, 0.7634], ["Sr", 0.8605, 0.3596, 0.6044], ["O", 0.6823, 0.3542, 0.5745], ["Sr", 0.9554, 0.3137, 0.6626], ["O", 0.4881, 0.525, 0.8506], ["Sr", 0.9557, 0.705, 0.7142], ["Ti", 0.6723, 0.0029, 0.9529], ["O", 0.6854, 0.9573, 0.9215], ["O", 0.2769, 0.0319, 0.785], ["O", 0.2499, 0.5992, 0.7887], ["Ti", 0.6565, 0.02, 0.5876], ["O", 0.1346, 0.7812, 0.7455], ["Sr", 0.3889, 0.5173, 0.8066], ["O", 0.7065, 0.6681, 0.8031], ["O", 0.8372, 0.1529, 0.9654], ["O", 0.2077, 0.8858, 0.9161], ["O", 0.9857, 0.9599, 0.5765], ["Sr", 0.2891, 0.2887, 0.6768], ["O", 0.1365, 0.4544, 0.6331], ["O", 0.8079, 0.7246, 0.7487], ["O", 0.4594, 0.6947, 0.6231], ["O", 0.0662, 0.9493, 0.7012], ["O", 0.8181, 0.1603, 0.574], ["Sr", 0.9492, 0.7418, 0.5938], ["Sr", 0.3415, 0.7767, 0.7583], ["O", 0.5105, 0.3401, 0.6199], ["Sr", 0.9195, 0.7218, 0.851], ["O", 0.5093, 0.5408, 0.7589], ["O", 0.2689, 0.2294, 0.8639], ["Sr", 0.5921, 0.6493, 0.7097], ["Sr", 0.2589, 0.747, 0.8827], ["Ti", 0.8823, 0.4041, 0.8797], ["O", 0.9964, 0.5465, 0.5765], ["Ti", 0.4615, 0.1257, 0.7944], ["Sr", 0.2362, 0.4035, 0.7365], ["Sr", 0.6615, 0.8904, 0.6515], ["O", 0.006, 0.1923, 0.7505], ["Sr", 0.3207, 0.3736, 0.9286], ["O", 0.9021, 0.06, 0.6603], ["Sr", 0.6342, 0.7038, 0.9342], ["O", 0.9487, 0.3031, 0.8639], ["Sr", 0.6759, 0.5005, 0.654], ["Sr", 0.2918, 0.3954, 0.6122], ["O", 0.4663, 0.5276, 0.6718], ["Sr", 0.1849, 0.0945, 0.8259], ["Sr", 0.2607, 0.7842, 0.8187], ["O", 0.3483, 0.2725, 0.7216], ["O", 0.6962, 0.8679, 0.9684], ["Sr", 0.7163, 0.4475, 0.8103], ["O", 0.4999, 0.9608, 0.966], ["O", 0.136, 0.313, 0.5775], ["O", 0.7096, 0.7108, 0.6159], ["O", 0.6145, 0.8339, 0.862], ["O", 0.5227, 0.5163, 0.5771], ["O", 0.0127, 0.5181, 0.963], ["Sr", 0.3041, 0.6065, 0.6677], ["O", 0.1941, 0.1585, 0.6328], ["O", 0.1759, 0.8678, 0.854], ["Sr", 0.5786, 0.3771, 0.7356], ["O", 0.6063, 0.259, 0.7738], ["O", 0.1089, 0.8158, 0.6279], ["O", 0.133, 0.3605, 0.6948], ["O", 0.2047, 0.0087, 0.9747], ["O", 0.4997, 0.5025, 0.9614], ["O", 0.3822, 0.6584, 0.5753], ["Sr", 0.144, 0.0233, 0.8861], ["Sr", 0.5107, 0.3268, 0.868], ["O", 0.1515, 0.2944, 0.9645], ["O", 0.8636, 0.1758, 0.7989], ["Ti", 0.5281, 0.3532, 0.5869], ["O", 0.6376, 0.8445, 0.7736], ["O", 0.1896, 0.8465, 0.5759], ["O", 0.0531, 0.1675, 0.9136], ["O", 0.45, 0.2719, 0.9151], ["O", 0.3945, 0.7012, 0.7171], ["O", 0.5988, 0.2544, 0.9665], ["Ti", 0.6676, 0.6996, 0.7702], ["Sr", 0.6691, 0.4143, 0.9337], ["O", 0.9686, 0.6227, 0.8113], ["Sr", 0.2638, 0.0264, 0.7316], ["Sr", 0.0431, 0.4462, 0.8149], ["Sr", 0.2946, 0.0285, 0.6076], ["O", 0.4959, 0.9826, 0.7977], ["O", 0.6791, 0.9062, 0.7043], ["Ti", 0.5546, 0.6599, 0.8748], ["Sr", 0.9393, 0.0682, 0.7076], ["Sr", 0.2106, 0.4027, 0.8687], ["O", 0.5031, 0.0197, 0.5758], ["Sr", 0.754, 0.916, 0.8198], ["O", 0.9771, 0.9954, 0.7952], ["O", 0.6634, 0.8594, 0.5763], ["O", 0.8275, 0.4177, 0.6455]]}, "structure_after_r2scan": {"lattice_angstrom": [[9.567, 5.524, 0.0], [-9.567, 5.524, 0.0], [0.0, 0.0, 51.969]], "sites_fractional": [["Ga", 0.0068, 0.5087, 0.5426], ["Ga", 0.1756, 0.8353, 0.5411], ["Ga", 0.0029, 0.9988, 0.5427], ["Ga", 0.1668, 0.3323, 0.5441], ["Ga", 0.342, 0.668, 0.5402], ["Ga", 0.3335, 0.1686, 0.5387], ["Ga", 0.4973, 0.5018, 0.5398], ["Ga", 0.6694, 0.8429, 0.5396], ["Ga", 0.4986, 0.0037, 0.5401], ["Ga", 0.6731, 0.3361, 0.5391], ["Ga", 0.8349, 0.6683, 0.5316], ["Ga", 0.839, 0.1726, 0.539], ["N", 0.1742, 0.6684, 0.5279], ["N", 0.3362, 0.0042, 0.527], ["N", 0.1654, 0.1661, 0.5283], ["N", 0.3321, 0.4958, 0.5276], ["N", 0.5039, 0.8401, 0.527], ["N", 0.5056, 0.3392, 0.5275], ["N", 0.6664, 0.6716, 0.5282], ["N", 0.8386, 0.0037, 0.5278], ["N", 0.6689, 0.169, 0.5273], ["N", 0.8373, 0.5019, 0.5268], ["N", 0.0049, 0.834, 0.5273], ["N", 0.0043, 0.3405, 0.5287], ["Ga", 0.1677, 0.6666, 0.4908], ["Ga", 0.3339, 0.0004, 0.49], ["Ga", 0.1659, 0.1674, 0.491], ["Ga", 0.3314, 0.4984, 0.4905], ["Ga", 0.4996, 0.8342, 0.49], ["Ga", 0.5005, 0.334, 0.4901], ["Ga", 0.6639, 0.6672, 0.4894], ["Ga", 0.8349, 0.0009, 0.4904], ["Ga", 0.6666, 0.166, 0.49], ["Ga", 0.8346, 0.4977, 0.4892], ["Ga", 0.0041, 0.837, 0.4896], ["Ga", 0.002, 0.3352, 0.4911], ["N", 0.0, 0.5, 0.4776], ["N", 0.1667, 0.8333, 0.4776], ["N", 0.0, 0.0, 0.4776], ["N", 0.1667, 0.3333, 0.4776], ["N", 0.3333, 0.6667, 0.4776], ["N", 0.3333, 0.1667, 0.4776], ["N", 0.5, 0.5, 0.4776], ["N", 0.6667, 0.8333, 0.4776], ["N", 0.5, 0.0, 0.4776], ["N", 0.6667, 0.3333, 0.4776], ["N", 0.8333, 0.6667, 0.4776], ["N", 0.8333, 0.1667, 0.4776], ["Ga", 0.0, 0.5, 0.4399], ["Ga", 0.1667, 0.8333, 0.4399], ["Ga", 0.0, 0.0, 0.4399], ["Ga", 0.1667, 0.3333, 0.4399], ["Ga", 0.3333, 0.6667, 0.4399], ["Ga", 0.3333, 0.1667, 0.4399], ["Ga", 0.5, 0.5, 0.4399], ["Ga", 0.6667, 0.8333, 0.4399], ["Ga", 0.5, 0.0, 0.4399], ["Ga", 0.6667, 0.3333, 0.4399], ["Ga", 0.8333, 0.6667, 0.4399], ["Ga", 0.8333, 0.1667, 0.4399], ["N", 0.1667, 0.6667, 0.4276], ["N", 0.3333, 1.0, 0.4276], ["N", 0.1667, 0.1667, 0.4276], ["N", 0.3333, 0.5, 0.4276], ["N", 0.5, 0.8333, 0.4276], ["N", 0.5, 0.3333, 0.4276], ["N", 0.6667, 0.6667, 0.4276], ["N", 0.8333, 1.0, 0.4276], ["N", 0.6667, 0.1667, 0.4276], ["N", 0.8333, 0.5, 0.4276], ["N", 0.0, 0.8333, 0.4276], ["N", 1.0, 0.3333, 0.4276], ["Ga", 0.1667, 0.6667, 0.39], ["Ga", 0.3333, 1.0, 0.39], ["Ga", 0.1667, 0.1667, 0.39], ["Ga", 0.3333, 0.5, 0.39], ["Ga", 0.5, 0.8333, 0.39], ["Ga", 0.5, 0.3333, 0.39], ["Ga", 0.6667, 0.6667, 0.39], ["Ga", 0.8333, 1.0, 0.39], ["Ga", 0.6667, 0.1667, 0.39], ["Ga", 0.8333, 0.5, 0.39], ["Ga", 0.0, 0.8333, 0.39], ["Ga", 1.0, 0.3333, 0.39], ["N", 0.0, 0.5, 0.3776], ["N", 0.1667, 0.8333, 0.3776], ["N", 0.0, 0.0, 0.3776], ["N", 0.1667, 0.3333, 0.3776], ["N", 0.3333, 0.6667, 0.3776], ["N", 0.3333, 0.1667, 0.3776], ["N", 0.5, 0.5, 0.3776], ["N", 0.6667, 0.8333, 0.3776], ["N", 0.5, 0.0, 0.3776], ["N", 0.6667, 0.3333, 0.3776], ["N", 0.8333, 0.6667, 0.3776], ["N", 0.8333, 0.1667, 0.3776], ["Ga", 0.0, 0.5, 0.34], ["Ga", 0.1667, 0.8333, 0.34], ["Ga", 0.0, 0.0, 0.34], ["Ga", 0.1667, 0.3333, 0.34], ["Ga", 0.3333, 0.6667, 0.34], ["Ga", 0.3333, 0.1667, 0.34], ["Ga", 0.5, 0.5, 0.34], ["Ga", 0.6667, 0.8333, 0.34], ["Ga", 0.5, 0.0, 0.34], ["Ga", 0.6667, 0.3333, 0.34], ["Ga", 0.8333, 0.6667, 0.34], ["Ga", 0.8333, 0.1667, 0.34], ["N", 0.1667, 0.6667, 0.3277], ["N", 0.3333, 1.0, 0.3277], ["N", 0.1667, 0.1667, 0.3277], ["N", 0.3333, 0.5, 0.3277], ["N", 0.5, 0.8333, 0.3277], ["N", 0.5, 0.3333, 0.3277], ["N", 0.6667, 0.6667, 0.3277], ["N", 0.8333, 1.0, 0.3277], ["N", 0.6667, 0.1667, 0.3277], ["N", 0.8333, 0.5, 0.3277], ["N", 0.0, 0.8333, 0.3277], ["N", 1.0, 0.3333, 0.3277], ["H", 0.3333, 1.0, 0.308], ["H", 0.1667, 0.1667, 0.308], ["H", 0.3333, 0.5, 0.308], ["H", 0.5, 0.8333, 0.308], ["H", 0.6667, 0.6667, 0.308], ["H", 0.6667, 0.1667, 0.308], ["H", 0.8333, 0.5, 0.308], ["H", 0.0, 0.8333, 0.308], ["H", 1.0, 0.3333, 0.308], ["Ga", 0.9969, 0.5014, 0.9968], ["Ga", 0.1727, 0.8578, 0.9998], ["Ga", 0.0024, 0.9988, 0.0094], ["Ga", 0.1627, 0.3308, 0.9977], ["Ga", 0.3309, 0.6681, 0.0056], ["Ga", 0.3239, 0.1526, 0.9995], ["Ga", 0.4968, 0.4957, 0.9961], ["Ga", 0.6687, 0.8307, 0.0031], ["Ga", 0.5037, 0.9993, 0.0005], ["Ga", 0.6524, 0.3205, 0.997], ["Ga", 0.8296, 0.6652, 0.9957], ["Ga", 0.8369, 0.171, 0.0005], ["N", 0.1655, 0.6773, 0.0102], ["N", 0.3437, 0.0019, 0.0143], ["N", 0.1679, 0.1692, 0.0136], ["N", 0.3301, 0.499, 0.011], ["N", 0.5009, 0.8311, 0.0136], ["N", 0.4889, 0.328, 0.0111], ["N", 0.6645, 0.6608, 0.0116], ["N", 0.8358, 0.0029, 0.0139], ["N", 0.6689, 0.1642, 0.0126], ["N", 0.8255, 0.4956, 0.0095], ["N", 0.9959, 0.8273, 0.013], ["N", 0.0019, 0.3383, 0.0118], ["Ga", 0.1642, 0.6675, 0.0495], ["Ga", 0.3353, 0.0009, 0.0508], ["Ga", 0.1702, 0.1703, 0.0509], ["Ga", 0.3338, 0.4979, 0.0494], ["Ga", 0.5007, 0.8345, 0.051], ["Ga", 0.499, 0.3329, 0.0487], ["Ga", 0.6665, 0.6638, 0.0491], ["Ga", 0.832, 0.0014, 0.0514], ["Ga", 0.6669, 0.1674, 0.0497], ["Ga", 0.8311, 0.4987, 0.0479], ["Ga", 0.9984, 0.8287, 0.0508], ["Ga", 0.0006, 0.3345, 0.0492], ["N", 0.0, 0.5, 0.0623], ["N", 0.1667, 0.8333, 0.0623], ["N", 0.0, 0.0, 0.0623], ["N", 0.1667, 0.3333, 0.0623], ["N", 0.3333, 0.6667, 0.0623], ["N", 0.3333, 0.1667, 0.0623], ["N", 0.5, 0.5, 0.0623], ["N", 0.6667, 0.8333, 0.0623], ["N", 0.5, 0.0, 0.0623], ["N", 0.6667, 0.3333, 0.0623], ["N", 0.8333, 0.6667, 0.0623], ["N", 0.8333, 0.1667, 0.0623], ["Ga", 0.0, 0.5, 0.1], ["Ga", 0.1667, 0.8333, 0.1], ["Ga", 0.0, 0.0, 0.1], ["Ga", 0.1667, 0.3333, 0.1], ["Ga", 0.3333, 0.6667, 0.1], ["Ga", 0.3333, 0.1667, 0.1], ["Ga", 0.5, 0.5, 0.1], ["Ga", 0.6667, 0.8333, 0.1], ["Ga", 0.5, 0.0, 0.1], ["Ga", 0.6667, 0.3333, 0.1], ["Ga", 0.8333, 0.6667, 0.1], ["Ga", 0.8333, 0.1667, 0.1], ["N", 0.1667, 0.6667, 0.1123], ["N", 0.3333, 1.0, 0.1123], ["N", 0.1667, 0.1667, 0.1123], ["N", 0.3333, 0.5, 0.1123], ["N", 0.5, 0.8333, 0.1123], ["N", 0.5, 0.3333, 0.1123], ["N", 0.6667, 0.6667, 0.1123], ["N", 0.8333, 1.0, 0.1123], ["N", 0.6667, 0.1667, 0.1123], ["N", 0.8333, 0.5, 0.1123], ["N", 0.0, 0.8333, 0.1123], ["N", 1.0, 0.3333, 0.1123], ["Ga", 0.1667, 0.6667, 0.1499], ["Ga", 0.3333, 1.0, 0.1499], ["Ga", 0.1667, 0.1667, 0.1499], ["Ga", 0.3333, 0.5, 0.1499], ["Ga", 0.5, 0.8333, 0.1499], ["Ga", 0.5, 0.3333, 0.1499], ["Ga", 0.6667, 0.6667, 0.1499], ["Ga", 0.8333, 1.0, 0.1499], ["Ga", 0.6667, 0.1667, 0.1499], ["Ga", 0.8333, 0.5, 0.1499], ["Ga", 0.0, 0.8333, 0.1499], ["Ga", 1.0, 0.3333, 0.1499], ["N", 0.0, 0.5, 0.1622], ["N", 0.1667, 0.8333, 0.1622], ["N", 0.0, 0.0, 0.1622], ["N", 0.1667, 0.3333, 0.1622], ["N", 0.3333, 0.6667, 0.1622], ["N", 0.3333, 0.1667, 0.1622], ["N", 0.5, 0.5, 0.1622], ["N", 0.6667, 0.8333, 0.1622], ["N", 0.5, 0.0, 0.1622], ["N", 0.6667, 0.3333, 0.1622], ["N", 0.8333, 0.6667, 0.1622], ["N", 0.8333, 0.1667, 0.1622], ["Ga", 0.0, 0.5, 0.1999], ["Ga", 0.1667, 0.8333, 0.1999], ["Ga", 0.0, 0.0, 0.1999], ["Ga", 0.1667, 0.3333, 0.1999], ["Ga", 0.3333, 0.6667, 0.1999], ["Ga", 0.3333, 0.1667, 0.1999], ["Ga", 0.5, 0.5, 0.1999], ["Ga", 0.6667, 0.8333, 0.1999], ["Ga", 0.5, 0.0, 0.1999], ["Ga", 0.6667, 0.3333, 0.1999], ["Ga", 0.8333, 0.6667, 0.1999], ["Ga", 0.8333, 0.1667, 0.1999], ["N", 0.1667, 0.6667, 0.2122], ["N", 0.3333, 1.0, 0.2122], ["N", 0.1667, 0.1667, 0.2122], ["N", 0.3333, 0.5, 0.2122], ["N", 0.5, 0.8333, 0.2122], ["N", 0.5, 0.3333, 0.2122], ["N", 0.6667, 0.6667, 0.2122], ["N", 0.8333, 1.0, 0.2122], ["N", 0.6667, 0.1667, 0.2122], ["N", 0.8333, 0.5, 0.2122], ["N", 0.0, 0.8333, 0.2122], ["N", 1.0, 0.3333, 0.2122], ["H", 0.3333, 1.0, 0.2318], ["H", 0.1667, 0.1667, 0.2318], ["H", 0.3333, 0.5, 0.2318], ["H", 0.5, 0.8333, 0.2318], ["H", 0.6667, 0.6667, 0.2318], ["H", 0.6667, 0.1667, 0.2318], ["H", 0.8333, 0.5, 0.2318], ["H", 0.0, 0.8333, 0.2318], ["H", 1.0, 0.3333, 0.2318], ["Ti", 0.9474, 0.1009, 0.786], ["Sr", 0.0032, 0.0476, 0.9506], ["O", 0.6578, 0.4686, 0.7035], ["O", 0.1091, 0.2372, 0.801], ["O", 0.7018, 0.0529, 0.6211], ["O", 0.41, 0.8285, 0.6707], ["Ti", 0.4568, 0.8352, 0.7033], ["O", 0.8468, 0.7023, 0.961], ["O", 0.6226, 0.5725, 0.8978], ["O", 0.4355, 0.1799, 0.8223], ["O", 0.364, 0.1938, 0.5735], ["O", 0.7371, 0.4078, 0.8585], ["Sr", 0.9719, 0.3273, 0.9325], ["Sr", 0.0077, 0.669, 0.933], ["Sr", 0.3718, 0.0385, 0.9377], ["O", 0.3459, 0.5499, 0.8969], ["O", 0.9905, 0.5172, 0.8958], ["Ti", 0.5488, 0.68, 0.5955], ["Sr", 0.9424, 0.7437, 0.7788], ["Sr", 0.2145, 0.6687, 0.602], ["O", 0.9031, 0.9006, 0.8589], ["Sr", 0.0125, 0.9005, 0.6546], ["O", 0.1963, 0.5442, 0.8409], ["Sr", 0.8038, 0.0208, 0.8802], ["O", 0.4412, 0.9496, 0.728], ["O", 0.7503, 0.263, 0.9072], ["Sr", 0.9926, 0.1261, 0.606], ["Sr", 0.6345, 0.0237, 0.7636], ["Sr", 0.8673, 0.3612, 0.6075], ["O", 0.6818, 0.3541, 0.5749], ["Sr", 0.9006, 0.2548, 0.6653], ["O", 0.4596, 0.4927, 0.8498], ["Sr", 0.9001, 0.64, 0.7144], ["Ti", 0.6665, 0.9962, 0.9524], ["O", 0.6772, 0.9401, 0.9218], ["O", 0.235, 0.0055, 0.7819], ["O", 0.1868, 0.5269, 0.7833], ["Ti", 0.663, 0.019, 0.5884], ["O", 0.0811, 0.7271, 0.7463], ["Sr", 0.332, 0.4688, 0.8063], ["O", 0.6712, 0.6172, 0.7998], ["O", 0.8317, 0.1482, 0.9648], ["O", 0.1932, 0.8555, 0.9139], ["O", 0.987, 0.9612, 0.5765], ["Sr", 0.2123, 0.2332, 0.6784], ["O", 0.0855, 0.3882, 0.6334], ["O", 0.7601, 0.7003, 0.7457], ["O", 0.4396, 0.6674, 0.6216], ["O", 0.0179, 0.879, 0.7003], ["O", 0.8222, 0.1628, 0.5747], ["Sr", 0.9437, 0.7359, 0.5923], ["Sr", 0.2908, 0.7203, 0.7559], ["O", 0.4914, 0.3118, 0.6191], ["Sr", 0.8901, 0.6756, 0.8505], ["O", 0.4614, 0.4892, 0.7571], ["O", 0.227, 0.1884, 0.8607], ["Sr", 0.5204, 0.5802, 0.7079], ["Sr", 0.2313, 0.7043, 0.879], ["Ti", 0.8434, 0.3637, 0.8788], ["O", 0.9965, 0.5405, 0.5765], ["Ti", 0.4126, 0.0763, 0.7935], ["Sr", 0.1668, 0.3427, 0.74], ["Sr", 0.6339, 0.8544, 0.6511], ["O", 0.9315, 0.1217, 0.7515], ["Sr", 0.3136, 0.3662, 0.9283], ["O", 0.8766, 0.0163, 0.6647], ["Sr", 0.6478, 0.7001, 0.936], ["O", 0.9087, 0.2655, 0.862], ["Sr", 0.6269, 0.4344, 0.6574], ["Sr", 0.2935, 0.3857, 0.6191], ["O", 0.3967, 0.4639, 0.6682], ["Sr", 0.1446, 0.0479, 0.8238], ["Sr", 0.1989, 0.7223, 0.8144], ["O", 0.2805, 0.215, 0.7219], ["O", 0.6937, 0.8661, 0.9688], ["Sr", 0.6689, 0.3981, 0.8096], ["O", 0.4936, 0.9531, 0.9657], ["O", 0.1564, 0.317, 0.5784], ["O", 0.6997, 0.7066, 0.6144], ["O", 0.5805, 0.7889, 0.8654], ["O", 0.516, 0.5058, 0.5767], ["O", 0.0141, 0.5102, 0.9625], ["Sr", 0.2348, 0.5548, 0.6702], ["O", 0.172, 0.1256, 0.6339], ["O", 0.1407, 0.8226, 0.8513], ["Sr", 0.5112, 0.3094, 0.7361], ["O", 0.563, 0.2064, 0.7738], ["O", 0.0985, 0.7911, 0.6261], ["O", 0.0865, 0.3385, 0.697], ["O", 0.2022, 0.0052, 0.974], ["O", 0.4956, 0.5004, 0.9613], ["O", 0.3881, 0.6654, 0.5733], ["Sr", 0.1185, 0.987, 0.8846], ["Sr", 0.4668, 0.2853, 0.8657], ["O", 0.1449, 0.2876, 0.964], ["O", 0.8038, 0.1091, 0.8008], ["Ti", 0.5203, 0.3412, 0.5865], ["O", 0.5751, 0.7844, 0.7755], ["O", 0.1881, 0.8412, 0.5751], ["O", 0.0372, 0.1562, 0.9123], ["O", 0.4129, 0.2334, 0.9133], ["O", 0.3423, 0.6552, 0.7145], ["O", 0.5856, 0.2508, 0.9656], ["Ti", 0.6165, 0.6498, 0.7683], ["Sr", 0.6379, 0.3849, 0.9276], ["O", 0.925, 0.5712, 0.8109], ["Sr", 0.2121, 0.9689, 0.731], ["Sr", 0.9905, 0.3853, 0.8129], ["Sr", 0.2824, 0.0205, 0.6082], ["O", 0.428, 0.9209, 0.7955], ["O", 0.6256, 0.8409, 0.7017], ["Ti", 0.5076, 0.6107, 0.8765], ["Sr", 0.8767, 0.9794, 0.7107], ["Sr", 0.1634, 0.3542, 0.8682], ["O", 0.5088, 0.0165, 0.576], ["Sr", 0.6996, 0.8474, 0.8204], ["O", 0.9235, 0.9348, 0.7973], ["O", 0.6631, 0.8579, 0.576], ["O", 0.8022, 0.388, 0.6489]]}, "definitions": "The barrier for holes is the channel's valence edge less the insulator's, and that for electrons is the insulator's conduction edge less the channel's. By our own rule, the glass's valence edge passes over one filled level for every 20 anions, which in oxides usually puts it 0.2 to 0.7 eV under the highest, and with nitrogen can put it further. Its conduction edge passes over up to as many empty levels that are spread over fewer than ten atoms.", "run_times": ["r²SCAN and HSE06 on the channel's crystal (4 atoms): 11 s on 16 vCPUs (Intel Xeon).", "melt, quench and vibrations of the glass with PET-MAD, 6 runs (99 atoms): 885 to 2,100 s each on 4 vCPUs (AMD EPYC, Intel Xeon).", "r²SCAN relaxation of the glass in the DFT code, 6 runs (99 atoms): 234 to 1,157 s each on 16 vCPUs (AMD EPYC, Intel Xeon).", "levels of the glass in the DFT code, once with HSE06 and twice with dielectric-dependent PBE0, 6 runs (99 atoms): 271 to 431 s each on 16 vCPUs (AMD EPYC).", "melt and quench of the insulator on the channel with PET-MAD, 10 runs (287 atoms): 974 to 1,603 s each on 16 vCPUs (AMD EPYC, Intel Xeon).", "r²SCAN relaxation of the stack in the DFT code, 10 runs (377 atoms): 623 to 3,344 s each on 16 vCPUs (AMD EPYC, Intel Xeon)."]}